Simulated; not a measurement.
{"material": "amorphous SiO₂/largely crystalline HfO₂ with an oxide layer of 75% Ag and 25% Be", "family": "dipole layers between amorphous silica and largely crystalline hafnia", "design": {"dopant": "Be", "codopant": "Ag", "share": 75}, "added_cations_1e14_per_cm2": {"Ag": 5.44, "Be": 1.81}, "method": "Learned potentials made this structure. NEP89 quenched the two films, and PET-MAD relaxed them, and then, with every mass set to 25 u, melted the middle of the stack at 5000 K, held it at 3200 K for 4.5 ps, cooled it to 1400 K in 9 ps and then to 100 K, and relaxed it. r²SCAN at 500 eV (PAW, Γ point, dipole correction) then relaxed it for up to 12 steps, towards 0.12 eV/Å. Atoms tagged 0 stayed where the potentials put them, and those tagged 2 moved as one body. The undoped stacks' and crystalline oxides' values were calculated beforehand in the DFT code, with the same PAW files. A threshold shift is the vacuum step of a blank, which is the same stack with a layer of HfO₂, less this stack's.", "check_against_measurements": "This method missed its check: for six elements, differences between mean shifts were 0.32 V off, where 0.25 was allowed and predicting no change gives 0.44. That supports a large change's direction, and not its size. The other quantities are unchecked. No measured shift was compared for Ag. No measured shift was compared for Be.", "limits": "There is no silicon channel, gate metal or fixed charge, and the layer was put at the interface by hand. The potentials have no explicit long-range electrostatics. PET-MAD's energies favour large dipoles more than r²SCAN's do, so it probably exaggerates differences between layers. The slab's free faces can set its gap. The melt's height is fixed by an assumed volume for each oxide, which the added thickness mostly repeats.", "note": "This is one small glass. Its step scatters from glass to glass by 0.6 to 1.2 V, depending on the layer, so only the mean of many is a prediction. A state's shares are as the DFT code divides it among the atoms, and another division would give other shares.", "zero_of_the_shifts": "The blank only adds HfO₂ to HfO₂, which should shift nothing, yet its vacuum step lies 0.26 ± 0.05 V from that of the stack with no layer, for an unknown cause. So the zero of these shifts is unsure by about that much, and those from the blank were mostly more negative than the measured ones.", "threshold_shift_of_all_cells_V": {"mean": -0.872, "standard_error": 0.078, "cells": 122, "mean_from_the_stack_with_no_layer": -0.612}, "r2SCAN": {"vacuum_step_hafnia_less_silica_eV": -1.128, "slab_gap_eV": 2.546, "highest_filled_state_shares": {"O": 0.39, "Si": 0.02, "Hf": 0.01, "Be": 0.0, "Ag": 0.58}, "lowest_empty_state_shares": {"O": 0.42, "Si": 0.06, "Hf": 0.02, "Be": 0.01, "Ag": 0.5}, "threshold_shift_V": -0.211, "largest_force_left_eV_per_angstrom": 0.103, "dopants": {"Ag": {"effective_coordination_number": 3.2, "oxygen_bond_angstrom": 2.328, "share_of_its_oxygens_on_Si": 0.87, "share_of_its_oxygens_on_Hf": 0.33}, "Be": {"effective_coordination_number": 2.96, "oxygen_bond_angstrom": 1.558, "share_of_its_oxygens_on_Si": 0.6, "share_of_its_oxygens_on_Hf": 0.6}}, "Si_O_Si_bridges": 42, "oxygens_on_one_Si": 12, "O_O_bonds": 0}, "structure_from_the_learned_potentials": {"cell_angstrom": [10.5, 10.5, 29.0], "elements": "O Si O O O O Si O O O Si O O O Si O O Si O Si O Si O O O Si O Si Si O Si Si O O O O Si O O O O O Si O O O O O Si Si Si Si O O O O O O O O Si O O Si Si Si O O Si O Si O Hf O O O Hf Hf Hf O O O Hf Hf O O O Hf Hf O O Hf O O O O Hf O O Hf Hf Hf O O O O O O Hf O Hf O O O O O Hf O Hf Hf O Hf O Hf O O O O O O Hf O Hf O O O O O Hf Hf O O O O O O Be Ag O O O Be Ag Ag Ag Ag Ag", "tags": "1010111101100101101110101000101111011100001000010010101001000001011011002222222111221221121211111221122211222111212121212121212122112212121112111111111111111", "positions_angstrom": [[5.502, 1.113, 13.416], [9.276, 6.598, 9.17], [2.293, 10.269, 11.424], [2.996, 5.014, 5.452], [6.858, 2.177, 11.443], [8.178, 8.178, 12.456], [0.309, 5.134, 13.003], [1.43, 0.65, 13.85], [1.563, 6.036, 7.184], [8.772, 6.303, 10.648], [1.075, 0.469, 12.303], [9.256, 2.443, 7.737], [2.486, 1.594, 9.177], [8.035, 0.071, 13.575], [8.118, 1.306, 7.626], [9.22, 2.361, 10.458], [4.205, 9.258, 16.313], [5.619, 5.34, 8.724], [4.324, 1.389, 11.074], [3.189, 0.534, 10.254], [0.386, 4.166, 14.34], [3.418, 9.474, 7.707], [5.034, 6.62, 15.835], [8.483, 7.932, 8.651], [7.238, 2.307, 14.887], [4.455, 5.193, 6.155], [5.246, 6.572, 5.793], [1.819, 4.564, 6.52], [6.863, 0.857, 14.442], [4.248, 5.209, 7.813], [1.283, 3.427, 15.496], [0.183, 3.029, 10.585], [2.471, 7.642, 15.324], [0.138, 4.27, 11.609], [0.328, 7.123, 9.116], [7.015, 5.69, 12.414], [8.675, 9.748, 12.359], [4.551, 6.351, 12.616], [0.644, 3.569, 9.024], [4.739, 2.2, 7.87], [10.146, 8.079, 6.742], [4.772, 8.794, 7.131], [8.353, 6.565, 12.174], [6.522, 4.073, 8.204], [7.016, 1.912, 6.592], [3.622, 9.763, 9.309], [6.17, 6.789, 8.251], [8.133, 10.397, 10.983], [5.922, 2.996, 7.113], [5.887, 7.631, 6.878], [7.915, 1.427, 10.513], [8.675, 8.676, 7.226], [2.785, 3.074, 15.016], [8.685, 10.321, 7.274], [0.984, 1.872, 11.436], [0.257, 4.085, 6.417], [2.465, 3.141, 7.041], [10.29, 9.952, 12.266], [2.119, 8.528, 7.56], [7.323, 1.287, 9.041], [10.026, 3.853, 7.87], [3.101, 0.407, 6.974], [5.366, 3.873, 5.853], [5.508, 5.285, 11.927], [0.922, 7.451, 7.622], [5.401, 2.076, 12.098], [5.088, 3.69, 12.366], [9.201, 5.213, 8.271], [3.832, 7.693, 16.18], [5.426, 5.272, 10.302], [3.167, 1.871, 7.722], [7.318, 8.254, 6.388], [9.724, 2.55, 22.018], [8.369, 9.554, 23.478], [3.118, 6.05, 23.488], [8.369, 6.049, 23.48], [9.737, 6.048, 22.011], [7.068, 4.297, 23.117], [9.737, 9.551, 22.009], [9.52, 5.97, 19.874], [0.507, 2.016, 15.91], [4.317, 0.954, 17.882], [1.822, 7.799, 23.118], [7.074, 7.8, 23.109], [1.65, 5.954, 19.382], [8.31, 0.814, 21.528], [5.919, 2.552, 23.546], [0.23, 2.457, 18.06], [7.878, 7.982, 19.377], [3.061, 4.292, 21.537], [4.158, 4.276, 17.918], [1.814, 0.802, 23.125], [9.38, 9.582, 19.858], [4.093, 9.475, 19.763], [6.438, 10.237, 15.547], [6.827, 1.23, 17.733], [5.789, 9.954, 17.454], [0.667, 2.55, 23.548], [5.59, 4.297, 21.733], [5.513, 2.664, 18.322], [2.901, 4.333, 19.46], [4.485, 6.05, 22.016], [0.341, 4.297, 21.735], [5.929, 6.055, 23.538], [1.687, 2.767, 19.416], [9.481, 2.599, 19.802], [3.073, 7.802, 21.534], [5.588, 0.804, 21.733], [4.472, 2.551, 22.025], [4.196, 2.542, 19.913], [2.934, 0.712, 19.39], [4.253, 6.073, 19.89], [5.93, 9.548, 23.539], [6.904, 2.664, 19.793], [5.6, 7.801, 21.722], [6.89, 9.773, 19.34], [7.067, 0.803, 23.117], [9.398, 4.377, 17.853], [4.484, 9.552, 22.017], [0.162, 9.62, 18.167], [3.11, 2.553, 23.506], [2.763, 7.83, 19.436], [8.311, 4.291, 21.529], [8.061, 4.368, 19.433], [0.677, 6.053, 23.542], [9.289, 7.75, 17.951], [3.118, 9.553, 23.49], [6.65, 4.366, 17.839], [0.341, 0.804, 21.734], [3.06, 0.814, 21.539], [5.484, 6.076, 18.14], [6.377, 7.914, 17.847], [1.816, 4.297, 23.124], [8.361, 2.552, 23.497], [1.461, 0.765, 18.024], [0.351, 7.8, 21.725], [3.71, 7.22, 17.764], [8.324, 7.802, 21.524], [8.079, 0.923, 19.394], [0.043, 6.102, 18.159], [9.449, 0.809, 17.906], [0.677, 9.547, 23.541], [1.236, 7.829, 17.622], [1.587, 9.452, 19.641], [0.592, 9.7, 16.028], [6.96, 6.134, 19.604], [0.776, 0.554, 15.266], [8.441, 3.422, 16.117], [1.59, 6.038, 12.863], [1.201, 4.208, 16.968], [9.447, 6.006, 13.202], [1.397, 8.392, 16.104], [3.576, 0.845, 15.187], [2.94, 4.311, 12.833], [2.735, 7.899, 12.515], [4.069, 4.745, 15.355], [5.78, 7.827, 13.933]]}, "structure_after_r2SCAN": {"cell_angstrom": [10.5, 10.5, 29.0], "elements": "O Si O O O O Si O O O Si O O O Si O O Si O Si O Si O O O Si O Si Si O Si Si O O O O Si O O O O O Si O O O O O Si Si Si Si O O O O O O O O Si O O Si Si Si O O Si O Si O Hf O O O Hf Hf Hf O O O Hf Hf O O O Hf Hf O O Hf O O O O Hf O O Hf Hf Hf O O O O O O Hf O Hf O O O O O Hf O Hf Hf O Hf O Hf O O O O O O Hf O Hf O O O O O Hf Hf O O O O O O Be Ag O O O Be Ag Ag Ag Ag Ag", "tags": "1010111101100101101110101000101111011100001000010010101001000001011011002222222111221221121211111221122211222111212121212121212122112212121112111111111111111", "positions_angstrom": [[5.503, 1.11, 13.31], [9.276, 6.598, 9.17], [2.287, 10.32, 11.403], [2.996, 5.014, 5.452], [6.849, 2.275, 11.386], [8.096, 8.253, 12.399], [0.34, 5.334, 12.833], [1.395, 0.851, 13.744], [1.563, 6.036, 7.184], [8.711, 6.323, 10.621], [1.057, 0.539, 12.228], [9.256, 2.443, 7.737], [2.486, 1.594, 9.177], [8.054, 0.111, 13.576], [8.118, 1.306, 7.626], [9.208, 2.376, 10.431], [3.933, 9.615, 16.074], [5.619, 5.34, 8.724], [4.329, 1.431, 11.019], [3.197, 0.545, 10.239], [0.484, 4.562, 14.262], [3.418, 9.474, 7.707], [4.826, 7.024, 15.534], [8.483, 7.932, 8.651], [7.24, 2.404, 14.668], [4.455, 5.193, 6.155], [5.246, 6.572, 5.793], [1.819, 4.564, 6.52], [6.842, 0.927, 14.355], [4.248, 5.209, 7.813], [1.305, 3.695, 15.358], [0.145, 3.076, 10.568], [2.233, 8.0, 15.015], [0.001, 4.302, 11.593], [0.328, 7.123, 9.116], [7.039, 5.703, 12.432], [8.666, 9.802, 12.342], [4.573, 6.359, 12.633], [0.644, 3.569, 9.024], [4.739, 2.2, 7.87], [10.146, 8.079, 6.742], [4.772, 8.794, 7.131], [8.321, 6.643, 12.141], [6.522, 4.073, 8.204], [7.016, 1.912, 6.592], [3.622, 9.763, 9.309], [6.17, 6.789, 8.251], [8.084, 10.448, 10.99], [5.922, 2.996, 7.113], [5.887, 7.631, 6.878], [7.9, 1.47, 10.505], [8.675, 8.676, 7.226], [2.785, 3.327, 14.856], [8.685, 10.321, 7.274], [0.993, 1.937, 11.363], [0.257, 4.085, 6.417], [2.465, 3.141, 7.041], [10.278, 10.009, 12.208], [2.119, 8.528, 7.56], [7.323, 1.287, 9.041], [10.026, 3.853, 7.87], [3.101, 0.407, 6.974], [5.366, 3.873, 5.853], [5.528, 5.308, 11.936], [0.922, 7.451, 7.622], [5.4, 2.122, 12.04], [5.064, 3.719, 12.347], [9.201, 5.213, 8.271], [3.598, 8.05, 15.885], [5.449, 5.296, 10.306], [3.167, 1.871, 7.722], [7.318, 8.254, 6.388], [9.444, 2.945, 21.677], [8.089, 9.949, 23.137], [2.839, 6.445, 23.147], [8.089, 6.445, 23.139], [9.457, 6.444, 21.67], [6.788, 4.693, 22.776], [9.457, 9.946, 21.668], [9.222, 6.396, 19.545], [0.382, 2.352, 15.65], [4.028, 1.361, 17.575], [1.542, 8.195, 22.777], [6.794, 8.196, 22.768], [1.364, 6.333, 19.088], [8.031, 1.209, 21.187], [5.639, 2.947, 23.205], [0.014, 2.806, 17.798], [7.607, 8.334, 19.07], [2.781, 4.688, 21.196], [3.931, 4.658, 17.595], [1.534, 1.197, 22.784], [9.111, 9.966, 19.534], [3.86, 9.843, 19.367], [6.357, 10.353, 15.462], [6.535, 1.568, 17.453], [5.476, 10.288, 17.297], [0.387, 2.945, 23.206], [5.31, 4.693, 21.392], [5.249, 3.045, 18.0], [2.598, 4.688, 19.075], [4.205, 6.446, 21.674], [0.061, 4.693, 21.394], [5.649, 6.45, 23.197], [1.434, 3.061, 19.212], [9.208, 3.003, 19.463], [2.793, 8.198, 21.193], [5.309, 1.199, 21.392], [4.192, 2.947, 21.684], [3.936, 2.947, 19.578], [2.658, 1.102, 19.068], [3.967, 6.438, 19.557], [5.65, 9.944, 23.198], [6.648, 3.06, 19.46], [5.32, 8.197, 21.38], [6.632, 10.141, 19.096], [6.788, 1.198, 22.776], [9.214, 4.796, 17.496], [4.204, 9.947, 21.676], [-0.11, 9.982, 17.864], [2.83, 2.948, 23.165], [2.504, 8.192, 19.102], [8.031, 4.686, 21.188], [7.814, 4.737, 19.077], [0.398, 6.449, 23.201], [9.018, 8.151, 17.63], [2.838, 9.948, 23.148], [6.432, 4.728, 17.48], [0.061, 1.2, 21.393], [2.78, 1.209, 21.198], [5.221, 6.416, 17.827], [6.088, 8.27, 17.616], [1.536, 4.692, 22.783], [8.081, 2.947, 23.156], [1.201, 1.118, 17.721], [0.071, 8.196, 21.384], [3.429, 7.524, 17.434], [8.044, 8.198, 21.183], [7.814, 1.303, 19.062], [-0.228, 6.521, 17.869], [9.198, 1.187, 17.589], [0.397, 9.943, 23.2], [0.992, 8.189, 17.313], [1.328, 9.806, 19.328], [0.311, 10.027, 15.758], [6.688, 6.47, 19.292], [0.61, 0.88, 15.074], [8.266, 3.716, 15.843], [1.626, 6.135, 12.404], [1.189, 4.416, 16.865], [9.516, 6.239, 13.12], [1.143, 8.747, 15.81], [3.509, 1.12, 14.941], [2.838, 4.289, 12.397], [2.867, 7.984, 12.637], [3.982, 5.123, 14.847], [5.782, 8.164, 13.754]]}, "run_times": ["melt and quench of 2 cells with the learned potential PET-MAD, 64 runs (157 atoms): 2,013 to 5,368 s each on 4 vCPUs (AMD EPYC, Intel Xeon).", "r²SCAN relaxation, 124 runs (157 atoms): 107 to 749 s each on 16 vCPUs (AMD EPYC, Intel Xeon).", "HSE06 single point, 4 runs (157 atoms): 592 to 692 s each on 16 vCPUs (AMD EPYC)."]}